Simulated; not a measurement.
{"formula": "Zr2Au6Zn", "space_group": "C2/m", "property": "plasma frequency and Fermi velocity", "method": {"name": "r²SCAN", "program": "The DFT code and BoltzTraP2 26.3.1", "known_error": "In our tests on 28 metals, its plasma frequencies missed the measured ones by 13% in the median and were mostly too high, most of all in the magnets Fe and FeSn, at 1.7 and 2.6 times the measured."}, "notes": ["BoltzTraP2 interpolated the bands from 977 irreducible k-points. The sums over the Fermi surface are at 300 K, without spin–orbit coupling. The plasma frequency is Drude's, unscreened. All electrons are taken to have one mean free path λ, which isn't calculated. Correlations that make electrons heavier are left out."], "values": {"plasma_frequency_eV": 3.59, "rms_fermi_velocity_1e5_m_per_s": 5.05, "resistivity_times_mean_free_path_1e-16_ohm_m2": 21.8, "lowest_plasma_frequency_eV": 3.18, "highest_plasma_frequency_eV": 4.25, "resistivity_times_mean_free_path_along_best_axis_1e-16_ohm_m2": 17.2, "resistivity_times_mean_free_path_along_worst_axis_1e-16_ohm_m2": 28.4}, "structure": {"cell": {"a": 4.976, "b": 15.193, "c": 4.964, "beta": 119.37}, "sites": [["Zr", "4g", 0, 0.1618, 0], ["Au", "4i", 0.3332, 0, 0.1734], ["Au", "8j", 0.1672, 0.3339, 0.3314], ["Zn", "2c", 0, 0, 0.5]], "relaxed_in": "r²SCAN", "starting_structure": "a calculated one from the Alexandria database"}, "ground_state": {"method": "r²SCAN", "program": "dft", "energy_above_hull_meV_per_atom": 33, "magnetic_order": "none"}, "notes_on_the_results": {"notes": ["The plasma frequency is 4.25 eV at 2° from a, 3.25 at 2° from the normal to the ab plane and 3.18 along b, with a root mean square of 3.59. On their own k-mesh, these sums have 0.35 states per eV and atom at the Fermi level.", "The resistivity times λ is 17.2 × 10⁻¹⁶ Ω m² at 12° from a, 22.6 at 12° from the normal to the ab plane and 28.4 along b, with a harmonic mean of 21.8."]}, "run_times": {"this_property": ["r²SCAN single point with band energies, 5 runs (9 atoms, 320 k-points): from 12 s (bands at 154 k-points) to 22 s (bands at 320 k-points) on 16 vCPUs, summing to 93 s.", "BoltzTraP2, band interpolation and Boltzmann transport, 3 runs (9 atoms, 4 bands): from 4 s (154 irreducible k-points) to 7 s (977 irreducible k-points) on 4 vCPUs (AMD EPYC), summing to 18 s.", "Together these used 26 vCPU-minutes."]}}